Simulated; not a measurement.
{"formula": "CsYO2", "space_group": "P6_3/mmc", "property": "band gap", "method": {"name": "HSE06, without phonons or spin–orbit coupling, but for the values that name the coupling", "program": "dft", "known_error": "In our tests on crystals other than halides to which it gave 4 to 6 eV, HSE06 missed 14 measured band gaps by 0.4 eV on average, nearly always too narrow, and 28 edges of absorption by as much, either way."}, "values": {"band_gap_eV": 4.22, "gap_type": "indirect", "valence_top_at": "Γ", "conduction_bottom_at": "M", "least_direct_gap_eV": 4.5, "least_direct_gap_at": "M", "band_gap_with_spin_orbit_eV": 4.21}, "structure": {"cell": {"a": 3.534, "c": 13.655}, "sites": [["Cs", "2c", "1/3", "2/3", 0.25], ["Y", "2a", 0, 0, 0], ["O", "4f", "1/3", "2/3", 0.5823]], "relaxed_in": "r²SCAN", "starting_structure": "a calculated one from the Materials Project"}, "ground_state": {"method": "r²SCAN", "program": "dft", "energy_above_hull_meV_per_atom": 0, "band_gap_eV": 3.35, "magnetic_order": "none"}, "notes_on_the_results": {"notes": ["The gap with spin–orbit coupling is HSE06's, less the 0.01 eV that the coupling takes from the gap in r²SCAN on this structure."]}, "run_times": {"this_property": ["HSE06 single point with band energies (8 atoms, 54 k-points, bands at 3 k-points): 10 s on 16 vCPUs (AMD EPYC).", "r²SCAN+SOC single point with band energies (8 atoms, 98 k-points, with a search for the band edges over many further k-points): 7 s on 16 vCPUs (AMD EPYC).", "Together these used 4.5 vCPU-minutes.", "Of these, the runs added for a study of the band edges with spin–orbit coupling (methods run: r²SCAN+SOC) used 1.9 vCPU-minutes.", "A calculation may also rest on runs that weren't added for it."]}}